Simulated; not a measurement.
{"formula": "Fe3O4", "space_group": "Fd-3m", "property": "sound speeds, the Debye temperature, and rough estimates of the thermal conductivity", "method": {"name": "Christoffel's equation for sound, starting from the crystal as relaxed in PBE", "program": "dft", "run_in": "PBE", "by_quantity": ["Debye temperature, longitudinal speed of sound, transverse speed of sound: PBE, from the elastic constants"], "in_general": "The elastic constants, from strained cells in the ground state's own method, give the speeds and the Debye temperature. Cahill's model gives the conductivity of a glass, and Slack's formula a rough one for the crystal, with no scattering calculated and the anharmonicity guessed from Poisson's ratio. In our test on 51 measured crystals, with r²SCAN's elastic constants, Slack's was typically off by a factor of 2.6, either way. The ground state's own program gives the stresses. Our own scripts fit the elastic constants to them, and apply the published formulas.", "caveats": ["The ground state's runs didn't search the filling of the open d or f shell, so a state of lower energy, perhaps with a gap, may have been missed."]}, "values": {"longitudinal_sound_speed_of_a_polycrystal_in_km/s": 6.82, "shear_sound_speed_of_a_polycrystal_in_km/s": 3.23, "Debye_mean_of_the_sound_speeds_in_km/s": 3.64, "highest_sound_speed_in_any_direction_in_km/s": 6.93, "lowest_sound_speed_in_any_direction_in_km/s": 2.99, "acoustic_impedance_of_a_polycrystal_in_MRayl": 35.6, "Debye_temperature_from_the_elastic_constants_in_K": 494, "least_lattice_thermal_conductivity_at_300_K_by_Cahill's_model_in_W/(m_K)": 1.24, "lattice_thermal_conductivity_at_300_K_by_Slack's_formula_in_W/(m_K)": null}, "structure": {"origin_choice": 2, "cell": {"a": 8.387}, "sites": [["Fe", "8a", 0.125, 0.125, 0.125], ["Fe", "16d", 0.5, 0.5, 0.5], ["O", "32e", 0.2545, 0.2545, 0.2545]], "relaxed_in": "PBE", "starting_structure": "a measured one from the Crystallography Open Database"}, "notes_on_the_results": {"notes": ["Sound, from the elastic constants by the DFT code's PBE: in a polycrystal 6.82 km/s lengthwise and 3.23 in shear, from a bulk modulus of 170 GPa, a shear modulus of 54.6 GPa and a density of 5.21 g/cm³. Its acoustic impedance is 35.6 MRayl.", "The three waves' speeds in km/s are 6.67, 3.41 and 3.41 along a. Over all directions they range from 2.99 to 6.93.", "Debye temperature: 494 K, from a mean speed of 3.64 km/s, which is over the single crystal's directions and weights the slowest waves most.", "Cahill's model gives 1.24 W/(m K) at 300 K for the conductivity that its lattice would have as a glass, which is roughly the least that it could have.", "In PBE it is a metal, whose electrons carry and scatter heat, so Slack's estimate is left out."]}, "run_times": {"this_calculation": ["PBE relaxation in a fixed cell for the elastic constants, 3 runs (14 atoms, 12×12×12 k-mesh, spin-polarised): from 15 s (1 step) to 3.1 min (4 steps) on 16 vCPUs, summing to 5.2 min."]}}